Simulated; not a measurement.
{"formula": "CaVF5", "space_group": "C2/c", "property": "magnetic ground state among collinear orders", "method": {"name": "r²SCAN+U (U = 1 eV on V)", "program": "dft", "known_error": "On oxides and halides with a U in our tests, it told rightly whether a magnet has a net moment or is an antiferromagnet in 158 of 184, missed measured ordered moments by 0.3 μB on average, and gave an order to 10 of 11 that really have none. Its competing phases and elements may have used any of our builds. Put on one zero, their energies agreed within 0.13 meV per atom in nine of ten, but about one magnetic run in fifty ended in another state."}, "notes": ["The moments are spins alone, and a site's is that within a sphere whose radius is about 0.4 of its atom's shortest bond.", "In our tests on five chlorides and bromides, the gap in r²SCAN with a U was up to 1.5 eV too narrow. We have tested no fluoride, whose gap may be several eV too narrow."], "caution": "Some of these results are doubtful; see the notes after them.", "structure": {"cell": {"a": 9.044, "b": 6.463, "c": 7.686, "beta": 115.29}, "sites": [["Ca", "4e", 0, 0.4536, 0.25], ["V", "4a", 0, 0, 0], ["F", "4e", 0, 0.0875, 0.25], ["F", "8f", 0.0118, 0.2956, 0.9686], ["F", "8f", 0.2304, 0.02, 0.6192]], "relaxed_in": "r²SCAN+U (U = 1 eV on V)", "starting_structure": "a calculated one from the Open Quantum Materials Database"}, "values": {"magnetic_order": "antiferromagnetic", "kind_of_order_is_decided_in_this_method": true, "net_moment_μB_per_formula_unit": 0.0, "site_moments_μB": {"V": [1.51, -1.51]}, "list_of_orders": [{"order": "the ground state's order (spins opposed in all of the V–V pairs at 3.84 Å, half at 5.55 Å and none at 6.46 Å)", "energy_meV_per_magnetic_atom": -3.2}, {"order": "spins opposed in all of the V–V pairs at 3.84 Å, half at 5.55 Å and all at 6.46 Å", "energy_meV_per_magnetic_atom": -3.1}, {"order": "spins opposed in half of the V–V pairs at 3.84 Å, 1/4 at 5.55 Å and none at 6.46 Å", "energy_meV_per_magnetic_atom": -1.6}, {"order": "spins opposed in half of the V–V pairs at 3.84 Å, 3/4 at 5.55 Å and none at 6.46 Å", "energy_meV_per_magnetic_atom": -1.5}, {"order": "parallel spins", "energy_meV_per_magnetic_atom": 0}]}, "ground_state": {"method": "r²SCAN+U", "program": "dft", "energy_above_hull_meV_per_atom": 0}, "notes_on_the_results": {"notes": ["By their coarse meshes of k-points, the list's energies can be several meV off.", "The crystal's relaxation moved far from the starting structure.", "Spins are opposed in all of the V–V pairs at 3.84 Å and in half at 5.55 Å. The spins form alternating (001) layers, 3.5 Å apart. The pairs that F bridges at over 140° are V–F–V at 3.84 Å (147°), all opposed.", "This is the lowest state found from ten collinear starts. The list's distances and energies, per V, are from rougher runs with fewer k-points, on the structure relaxed from parallel spins. With the full k-points, and relaxed only where that promised a gain, this state lies 3.1 meV per V below parallel spins. Relaxing this order promised next to no gain, so its structure is the one to which the parallel start relaxed. The list leaves out further states, from −1.5 up.", "The electrons with a U may settle in several states, and this is the lowest that a search found in this cell."]}}